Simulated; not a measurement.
{"formula": "NiPd", "space_group": "P4/mmm", "property": "magnetic ground state among collinear orders", "method": {"name": "r²SCAN", "program": "dft", "known_error": "On metals of V to Ni other than oxides and halides in our tests, it told rightly whether a magnet has a net moment or is an antiferromagnet in 82 of 96, made strong magnets' net moments 14% too large on average, and gave moments to 13 of 22 that have no magnetic order. Its competing phases and elements may have used any of our builds. Put on one zero, their energies agreed within 0.13 meV per atom in nine of ten, but about one magnetic run in fifty ended in another state."}, "notes": ["The moments are spins alone, and a site's is that within a sphere whose radius is about 0.4 of its atom's shortest bond.", "Moments that are too large can reverse the polarisation's sign, as they do in iron.", "In our tests r²SCAN made most magnetic metals' net moments too large, a few by over half. A weak moment can be several times too large, and even a large one may not be real."], "caution": "Some of these results are doubtful; see the notes after them.", "values": {"magnetic_order": "ferromagnetic", "kind_of_order_is_decided_in_this_method": true, "net_moment_μB_per_formula_unit": 1.21, "magnetisation_T": 0.55, "site_moments_μB": {"Ni": 0.96, "Pd": 0.34}, "spin_polarisation_at_fermi_level_percent": -80, "list_of_orders": [{"order": "parallel spins", "energy_meV_per_magnetic_atom": 0}, {"order": "spins opposed in none of the Ni–Ni pairs at 2.69 Å, half at 3.57 Å and none at 3.80 Å (0.4 μB on only half of the Pd)", "energy_meV_per_magnetic_atom": 40}, {"order": "spins opposed in none of the Ni–Ni pairs at 2.69 Å, all at 3.57 Å and none at 3.80 Å (no moment on Pd)", "energy_meV_per_magnetic_atom": 61}, {"order": "spins opposed in all of the Ni–Ni pairs at 2.69 Å, all at 3.57 Å and none at 3.80 Å (no moment on Pd)", "energy_meV_per_magnetic_atom": 64}]}, "structure": {"cell": {"a": 2.69, "c": 3.565}, "sites": [["Ni", "1a", 0, 0, 0], ["Pd", "1d", 0.5, 0.5, 0.5]], "relaxed_in": "r²SCAN", "starting_structure": "a calculated one from the Alexandria database"}, "ground_state": {"method": "r²SCAN", "program": "dft", "energy_above_hull_meV_per_atom": 50}, "notes_on_the_results": {"notes": ["By their coarse meshes of k-points, the list's energies can be several meV off.", "The polarisation is averaged over about 0.1 eV, and is negative since it favours the minority spin.", "This is the lowest state found from 11 collinear starts. The list's distances and energies, per Ni, are from rougher runs with fewer k-points, on the structure relaxed from parallel spins. With the two compared states relaxed and with the full k-points, the best other state of short period (spins opposed in none of the pairs at 2.69 Å, all at 3.57 Å and none at 3.80 Å) lies 59 meV per Ni higher. An order that turns over less often, as with two layers up and two down, or unevenly, as with one spin in four, lies closer to parallel spins, at +40 meV per Ni in the rougher runs, but isn't counted as the best other state. The list leaves out further states, from +79 up."]}}